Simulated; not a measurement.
{"formula": "Ce3AlN", "space_group": "Pm-3m", "property": "orbital make-up of the electronic states", "method": {"name": "r²SCAN, with Löwdin's projections of the states", "program": "our DFT code", "known_error": "In our tests on 61 crystals, our DFT code and VASP agreed within 0.05 eV on a centre and 1 point on a share nine times in ten, but another choice of orbitals often changes a share by 10 to 60% of itself, and typically moves a centre by 0.1 eV, or by 0.3 for an early metal's d and 0.7 for a metal's p."}, "notes": ["Our DFT code projects the states on free atoms' orbitals, made orthogonal by Löwdin's method, and our own script averages over energy, so counts and shares are approximate.", "A shell's centre is the mean energy of the middle 80% of its filled states, over all its element's atoms, and its marks are the means around their 10% and 90% points. Its count includes its share of the bonds, so a formally empty shell has one too.", "What a shell has below the lowest energy that is counted, as in the 2s bands of N, O and F, is left out, so its count can be short.", "Energies are from the Fermi level, and states are counted down to −12 eV. A shell may have gaps between its marks, so its centre is a mean and needn't be a level. Weight in a distant band can pull a mark far out, and the centre too.", "Densities of states are of both spins, and are converged to about 5%, except beside narrow peaks and in dips. Those at the Fermi level are averaged over about 0.1 eV, so beside a steep edge they take in its tail.", "The rest of the states lies in shells that aren't named, such as most elements' outer s, or in no orbital, as between the atoms. Most metals' empty p shells aren't projected on, so their neighbours' counts and shares take in part of that weight.", "The d shell of Ce is wide enough to take in part of the neighbours' states, so its weight in the filled states and at the Fermi level can be too high.", "These states are calculated without spin–orbit coupling, which would split Ce 4f.", "The remaining notes are on the crystal's structure and ground state.", "r²SCAN leaves the 4f electron of trivalent Ce at the Fermi level, which can make an insulator a metal. A partly filled 4f shell has several states in r²SCAN, and a calculation can end in one that is up to 0.1 eV per atom above the lowest.", "r²SCAN can give a metal moments that are too large, or that the real one lacks, and can choose the wrong order."], "caution": "The crystal's structure or ground state is in some doubt; see the notes after the results.", "structure": {"cell": {"a": 4.912}, "sites": [["Ce", "3c", 0, 0.5, 0.5], ["Al", "1a", 0, 0, 0], ["N", "1b", 0.5, 0.5, 0.5]], "relaxed_in": "r²SCAN", "starting_structure": "a calculated one from the Materials Project"}, "values": {"filled_shells": {"Ce 5d": {"electrons_per_atom": 2.0, "centre_eV": -1.89, "lower_mark_eV": -4.7, "upper_mark_eV": -0.4}, "Ce 4f": {"electrons_per_atom": 1.1, "centre_eV": -0.67, "lower_mark_eV": -2.5, "upper_mark_eV": -0.1}, "Al 3p": {"electrons_per_atom": 2.1, "centre_eV": -1.3, "lower_mark_eV": -2.1, "upper_mark_eV": -0.6}, "N 2p": {"electrons_per_atom": 3.8, "centre_eV": -3.55, "lower_mark_eV": -4.7, "upper_mark_eV": -2.5}}, "states_at_the_fermi_level_per_eV_per_atom": 1.15, "mean_states_per_eV_per_atom_in_ranges_from_the_fermi_level": {"−1.5 to 0 eV": 1.06, "−0.3 to 0 eV": 0.79, "0 to 0.3 eV": 1.52, "0 to 1.5 eV": 4.7}, "shares_at_the_fermi_level_percent": {"Ce 4f": 73, "Ce 5d": 22, "Al 3p": 3, "the rest": 1}, "states_at_the_fermi_level_per_eV_per_atom_of_its_element": {"Ce 5d": 0.42, "Ce 4f": 1.41, "Al 3p": 0.2, "N 2p": 0.011}}, "ground_state": {"method": "r²SCAN", "program": "our DFT code", "energy_above_hull_meV_per_atom": 0, "magnetic_order": "ferromagnetic", "kind_of_order_is_decided_in_this_method": false}, "notes_on_the_results": {"notes": ["Within 1.5 eV of the Fermi level the density of states, per eV and atom and averaged over about 0.1 eV, is highest (7.66) at +0.95 eV. Within 1.5 eV of the Fermi level it is lowest (0.71) at −0.15 eV.", "The remaining notes are on the crystal's structure and ground state.", "The magnetic order is undecided, since the lowest states are too close to rank with confidence."]}, "run_times": {"this_property": ["Our DFT code, r²SCAN single point with density of states (5 atoms, 7×7×7 k-mesh, 14×14×14 k-mesh for the density of states, spin-polarised): 29 s on 4 vCPUs (AMD EPYC)."]}}